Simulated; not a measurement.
{"formula": "SrCa4Rh2", "space_group": "Ima2", "property": "electric field gradients and quadrupole couplings", "method": {"name": "r²SCAN", "program": "dft", "known_error": "In our tests on 74 crystals, 83 quadrupole couplings of various elements lay typically 10% from the measured ones, and within 25% four times in five, though small ones can be far off."}, "notes": ["The gradients are for atoms at rest. Vzz is the tensor's principal value of largest size. A coupling is the size of eQVzz/h, for the isotope's tabulated quadrupole moment Q (Stone, IAEA, INDC(NDS)-0833, 2021). A site's number counts its element's sites in the structure's order."], "caution": "Some of these results are doubtful; see the notes after them.", "values": {"sites": {"Sr": {"Vzz_1e21_V_per_m2": 3.95, "asymmetry": 0.31, "isotope": "87Sr", "quadrupole_coupling_size_MHz": 29.1, "highest_NQR_line_MHz": 4.81}, "Ca1": {"Vzz_1e21_V_per_m2": -2.09, "asymmetry": 0.84, "Vzz_axis": "along a", "isotope": "43Ca", "quadrupole_coupling_size_MHz": 2.06, "highest_NQR_line_MHz": 0.408}, "Ca2": {"Vzz_1e21_V_per_m2": -2.46, "asymmetry": 0.33, "Vzz_axis": "towards a neighbouring Rh", "isotope": "43Ca", "quadrupole_coupling_size_MHz": 2.42, "highest_NQR_line_MHz": 0.514}, "Ca3": {"Vzz_1e21_V_per_m2": 1.81, "asymmetry": 1.0, "isotope": "43Ca", "quadrupole_coupling_size_MHz": 1.78, "highest_NQR_line_MHz": 0.341}, "Rh1": {"Vzz_1e21_V_per_m2": 2.36, "asymmetry": 0.71}, "Rh2": {"Vzz_1e21_V_per_m2": -5.86, "asymmetry": 0.33}}}, "structure": {"cell": {"a": 8.061, "b": 16.76, "c": 6.502}, "sites": [["Sr", "4b", 0.25, 0.1087, 0], ["Ca", "4b", 0.25, 0.5074, -0.0079], ["Ca", "4b", 0.25, 0.612, 0.5076], ["Ca", "8c", 0.0074, 0.6826, 0.9603], ["Rh", "4a", 0, 0, 0.2075], ["Rh", "4b", 0.25, 0.7423, 0.2227]], "relaxed_in": "r²SCAN", "starting_structure": "a calculated one from the Alexandria database"}, "ground_state": {"method": "r²SCAN", "program": "dft", "energy_above_hull_meV_per_atom": 86, "magnetic_order": "none"}, "notes_on_the_results": {"notes": ["At Sr, Rh1 and Rh2, a coarser mesh of k-points may change the gradient by up to a quarter, or by 0.04 × 10²¹ V/m² where it is small.", "Where the asymmetry is near 1, Vzz's sign and axis say little."]}, "run_times": {"this_property": ["r²SCAN single point with electric field gradients, 2 runs (14 atoms): 12 s (240 k-points) and 49 s (432 k-points) on 16 vCPUs."]}}